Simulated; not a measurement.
{"material": "amorphous Sn₅₁Ga₂₇Si₁₂Zn₁₀ oxide", "nominal_atomic_percent": {"Ga": 9.76, "O": 63.83, "Si": 4.34, "Sn": 18.44, "Zn": 3.62}, "how_its_cells_were_made": "The learned potential PET-MAD-S 1.6 cooled 6 melts of about 101 atoms (starting temperature 3300 to 3700 K) at 72 to 81 K/ps, with its pressure corrected to DFT's, to 45% of their starting temperature, and then to 300 K in a few ps. VASP, in r²SCAN+rVV10 without spin, then relaxed each glass's atoms and volume at 0 K. Springs kept the hot anions from pairing. So fast a quench leaves more disorder than a real glass has, and the composition may really crystallise or unmix.", "cell": "Number 4 of 6. One cell's values scatter about the glass's.", "atoms_in_the_cell": {"Ga": 10, "O": 65, "Si": 4, "Sn": 19, "Zn": 4}, "structure": {"method": "A learned potential's quench, last relaxed in r²SCAN+rVV10 by our DFT code.", "cubic_cell_side_angstrom": 10.785, "positions_angstrom": {"Ga": [[7.38, 2.32, 5.96], [4.6, 6.01, 0.28], [7.91, 8.18, 1.16], [2.44, 7.94, 6.19], [2.73, 5.17, 6.73], [0.72, 6.36, 1.75], [5.74, 10.22, 10.07], [5.64, 2.23, 8.33], [1.7, 4.14, 3.81], [10.19, 3.38, 1.27]], "O": [[8.71, 1.96, 9.36], [1.59, 8.73, 10.56], [2.12, 5.29, 8.53], [2.76, 2.62, 3.88], [1.83, 0.81, 6.03], [7.57, 10.45, 10.16], [3.23, 4.95, 4.88], [8.15, 4.42, 3.42], [0.52, 2.65, 7.56], [6.31, 2.37, 4.33], [9.1, 7.72, 10.56], [6.61, 10.37, 5.07], [1.37, 6.04, 0.07], [8.37, 9.08, 7.68], [7.33, 3.28, 0.75], [5.89, 3.79, 9.33], [1.91, 5.76, 2.94], [3.18, 3.37, 6.72], [6.93, 6.67, 8.74], [4.03, 6.97, 9.6], [10.07, 5.36, 7.88], [3.56, 9.48, 5.75], [8.99, 9.68, 1.66], [0.77, 0.04, 1.15], [4.3, 0.9, 4.96], [7.27, 0.6, 2.35], [6.94, 0.94, 7.39], [4.2, 7.24, 1.71], [8.77, 6.96, 6.34], [5.23, 4.63, 3.5], [7.93, 6.97, 2.51], [3.85, 6.72, 6.78], [0.89, 8.92, 5.71], [3.67, 4.44, 0.6], [2.35, 8.61, 7.93], [5.26, 9.39, 8.47], [5.15, 2.11, 2.15], [1.05, 3.25, 2.12], [0.02, 7.74, 8.43], [4.93, 9.54, 2.87], [9.12, 9.41, 4.34], [4.12, 9.69, 0.3], [2.94, 1.33, 1.02], [0.28, 8.06, 2.13], [5.46, 1.27, 10.0], [2.38, 10.5, 3.54], [6.21, 8.61, 0.66], [6.33, 5.57, 0.48], [0.11, 1.07, 3.88], [6.03, 8.26, 6.28], [9.96, 6.34, 4.05], [5.83, 3.21, 6.62], [4.31, 1.04, 7.59], [1.36, 6.32, 6.09], [8.43, 4.78, 9.7], [8.9, 3.2, 6.7], [0.12, 3.51, 10.31], [9.92, 5.24, 1.71], [2.95, 2.63, 9.5], [10.04, 0.28, 6.97], [8.68, 1.5, 4.87], [1.84, 0.21, 8.77], [10.24, 10.16, 9.45], [0.26, 3.88, 5.03], [9.37, 1.83, 1.65]], "Si": [[6.99, 4.41, 10.33], [4.81, 8.75, 1.5], [8.89, 5.77, 2.93], [2.85, 0.01, 5.03]], "Sn": [[10.27, 5.61, 5.9], [4.44, 3.26, 5.03], [5.3, 7.41, 8.0], [0.54, 9.65, 7.71], [8.87, 7.06, 8.55], [2.02, 4.18, 10.25], [1.67, 1.34, 2.58], [10.49, 9.2, 0.45], [2.42, 1.84, 7.74], [10.46, 1.96, 5.77], [6.56, 3.5, 2.61], [9.67, 3.52, 8.62], [7.9, 8.74, 5.73], [1.9, 7.19, 9.26], [5.32, 10.34, 6.63], [2.35, 10.63, 10.66], [5.64, 0.54, 3.41], [8.59, 0.15, 8.5], [9.07, 0.41, 3.17]], "Zn": [[7.85, 1.33, 0.43], [3.85, 5.91, 3.19], [4.41, 2.47, 0.36], [10.77, 8.42, 4.02]]}}, "density": {"method": "The volume that VASP's r²SCAN+rVV10 gave after the learned potential's quench.", "known_error": "It was 4% from the measured density (root mean square) in 45 oxide glasses and dense films.", "g_per_cm3": 5.78}, "thermal_conductivity": {"method": "Calculated by the harmonic theory of Allen and Feldman, in r²SCAN+rVV10 without spin, by our plane-wave PAW DFT code. That relaxed the cell's atoms again at its volume, to 0.003 eV/Å, and found its force constants by perturbation theory, at 500 eV and Γ. They were interpolated to 4×4×4 wavevectors, with the long-ranged forces of the Born charges. A mode's diffusivity sums its couplings to the others by the heat flux, and we gave that sum's delta function a Gaussian's standard deviation of 1.1 meV, which is four spacings of the lower half of the modes. The modes have Bose–Einstein statistics, and the structure is frozen at every temperature. Anharmonicity, the long free paths of sound waves, any electrons' heat and a film's interfaces are left out.", "known_error": "It usually reads low, and it failed its check on films. For about 55 bulk oxide glasses at room temperature, it gave a median 0.8 of the measured value, and 0.65 to 1.1 for eight in ten. About a quarter of those were measured as diffusivities, which we multiplied by our own heat capacities. For 19 oxide and nitride films the median was 0.8 too, but that range was 0.5 to 1.6, and it predicted the changes between one laboratory's films no better than assuming none. In–Zn and In–Ga–Zn oxides read 0.45 to 0.75, and no oxide of Hf or Zr could be checked. Other temperatures are nearly unchecked, and the cold values can be much lower still, as Si₃N₄'s was at 100 K.", "at_300_k_w_per_m_k": 0.818, "along_x_y_and_z_at_300_k_w_per_m_k": [0.832, 0.798, 0.824], "by_temperature_w_per_m_k": {"100 K": 0.443, "150 K": 0.594, "200 K": 0.697, "250 K": 0.768, "300 K": 0.818, "400 K": 0.88, "500 K": 0.914, "600 K": 0.934}}, "dielectric_response": {"method": "Perturbation theory in r²SCAN+rVV10 by our DFT code, on a shifted 2×2×2 mesh, with the ions' part from the harmonic modes at Γ. One soft mode can dominate that part in a cell.", "known_error": "These weren't themselves checked against measurements. In 356 oxide cells both constants were a median 2% above those of a method in VASP, whose static constant erred by about 25% against measured oxides. That one was 1.6 to 1.8 times too high for five of nine films with much La or Zr, and only 0.4 to 0.6 of the four highest measured constants, those of Nb₂O₅, SrTa₂O₆, LaLuO₃ and a bismuth borate.", "electronic_dielectric_constant": 3.88, "static_dielectric_constant": 12.0, "mean_born_charges_e": {"Ga": 3.0, "O": -2.0, "Si": 3.41, "Sn": 4.07, "Zn": 2.28}}, "run_times": ["r²SCAN+rVV10 relaxation, perturbation theory with a field and Allen–Feldman sums in our DFT code (102 atoms): 663 s on 16 vCPUs (AMD EPYC)."]}